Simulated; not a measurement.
{"film": "amorphous Ga–Zn oxide (Ga:Zn = 2:1)", "atoms_in_a_cell": {"Ga": 48, "Zn": 24, "O": 96}, "method": "Plane-wave PAW calculations in our DFT code, on periodic amorphous cells of about 72 metal atoms, which a learned potential quenched and r²SCAN relaxed. The other methods are single points there, and the nuclei are at rest. DD-PBE0 has 1/ε∞ of exact exchange, and HISS is a double range-separated hybrid. DD-RSH-CAM has Thomas and Fermi's range here, counting the d shells, which isn't fitted to ε(q) as the published method's is. In the gaps that share is 0.313 and that range 1.29 Å⁻¹, while for ε∞ DD-PBE0's share is 1.11 over r²SCAN's ε∞ of the cell. The structures are from the one k-point (¼, ¼, ¼), and the levels and masses from a 2×2×2 mesh that includes Γ. Permittivities are by perturbation theory, with the field on a shifted 2×2×2 mesh. The middle of the smooth cutoff is at 540 eV, or 510 in the hybrids and 570 in TASK, and the ageing's trials were at 330.", "film's_making": "The film is modelled by 8 cubic, periodic and stoichiometric cells of 168 atoms, with no surface and no hydrogen of their own. A learned potential cooled each from a melt, at 10 K/ps from 1,900 to 700 K, at no pressure. r²SCAN relaxed the cells to zero pressure, though a cube keeps a shear stress of about 1 GPa, and aged them: it put a vacancy (neutral, and +2) or a proton at each O, or a hydride beside each metal atom, relaxed, undid that and relaxed again, and kept any form that was over 0.04 eV lower with no O–O or metal–metal bond. A wider search can still find lower ones. A sputtered or ALD film isn't made so, and its structure may differ.", "definitions": "The gap is from the highest filled level to the lowest empty one. The former is a localised tail state, so it isn't a Tauc gap. An edge's zero is the electrostatic potential within 0.5 Å of the O nuclei, less the free atom's, as a mean. It depends on the PAW datasets, so only changes between films in one method mean anything. Those aren't band offsets, since the zero moves with O's neighbours, as a core level does. The mass is the mean of three at the conduction band's minimum, with no carriers. The ions' part is harmonic and at fixed strain, and one soft mode can raise it greatly, so a film's is its cells' median. A metal atom is bonded to each O within 2.65 Å for In, 2.4 for Ga and 2.5 for Zn. The number of atoms that a state is spread over is the inverse of the sum of their shares' squares. Bragg strength is the mean of the three largest |⟨exp(ik·r)⟩|², and crystal-like atoms are counted by Steinhardt's q₆, each for the more ordered of the cations and the anions. A cell that passed 0.35 or 25% was dropped.", "known_errors": "In one cell of InGaZnO₄, Γ alone gave gaps within 0.05 eV (1.1%) of this mesh's in r²SCAN, TASK, HSE06, PBE0, DD-RSH-CAM and G₀W₀, and finer meshes raised r²SCAN's ε∞ by 0.4%. G₀W₀'s gap there, at Γ, was 21% wider from HSE06 than from r²SCAN. Before any ageing, eight cells of InGaZnO₄ that were three times as large had mean gaps at Γ 11 ± 4% narrower in r²SCAN and 7 ± 2% in HSE06 than eight of this size (with standard errors). So the gap isn't converged in size, probably since a larger cell holds a deeper tail state. In r²SCAN those cells were 1.3 ± 0.8% denser, and their mean bonds 0.1 to 0.2% longer. For ten cells drawn at random across the films, r²SCAN in VASP (at 600 eV, with its own PAW datasets) gave gaps at Γ 1.2 to 2.7% narrower than our DFT code's, and pressures of 0.8 to 1.1 GPa, which our DFT code's stiffnesses turn into 0.8 to 1.2% more volume. With harder datasets, at 750 eV and Γ alone, one of them had −0.6 GPa.", "lab_check": "Against measured films, r²SCAN's densities of InGaZnO₄, In₂O₃ and Ga₂O₃ were 2.3% off and the peaks of six bond lengths 0.9% (root mean squares), within our bars of 5 and 2%. Ten measured gaps, of eight compositions from In:Ga:Zn 1:0:1 to Ga₂O₃, were compared with the nearest of ours. On average HSE06's were 21% too narrow, which misses our bar of 15%, r²SCAN's 56%, TASK's 25% and those of G₀W₀ on r²SCAN 6%, while HISS's were 8% too wide, DD-PBE0's 9% and DD-RSH-CAM's 34%. A measured gap is an extrapolated onset, which leaves out the tail states that set these. HSE06's changes with composition were off by 18% of the measured changes (0.14 eV), within our bar of 50%. With no bar set, for InGaZnO₄ and Ga₂O₃ the root of DD-PBE0's ε∞ was 3 to 5% under the refractive index at 620 to 980 nm, and that ε∞ with the ions' part was 1 and 10% over the static permittivity. The masses and edges weren't checked.", "network_in_r²SCAN": {"percent_of_atoms_by_their_number_of_bonds": {"Ga": {"4": 77, "5": 23, "6": 1}, "Zn": {"3": 4, "4": 81, "5": 12, "6": 2}, "O": {"2": 2, "3": 82, "4": 16, "5": 0}}, "bonds'_quartiles_Å": {"Ga–O": [1.834, 1.862, 1.899], "Zn–O": [1.935, 1.98, 2.042]}, "percent_of_linked_polyhedra_that_share": {"a corner": 91, "an edge": 9, "a face": 0}, "radius_of_a_cell's_widest_void_to_the_nuclei_Å": 2.7, "Bragg_strength": 0.19, "percent_of_crystal-like_atoms": 3, "mean_Bader_charges_e": {"Ga": 1.96, "Zn": 1.33, "O": -1.31}}, "edge_states_in_HSE06": {"highest_filled": {"atoms_that_it_is_spread_over": 7, "percent_on": {"Ga": 2, "Zn": 14, "O": 83}}, "lowest_empty": {"atoms_that_it_is_spread_over": 155, "percent_on": {"Ga": 31, "Zn": 17, "O": 51}}}, "warnings_on_these_values": ["permittivities: soft_polar_mode (in 7 of 8 cells)"], "values": {"gap, in eV": {"mean": {"r²SCAN": 1.87, "TASK": 2.99, "HSE06": 3.1, "HISS": 4.05, "DD-PBE0": 4.44, "DD-RSH-CAM": 5.25, "G₀W₀ on r²SCAN": 3.84}, "standard_deviation_over_cells": {"r²SCAN": 0.22, "TASK": 0.26, "HSE06": 0.24, "HISS": 0.24, "DD-PBE0": 0.24, "DD-RSH-CAM": 0.25, "G₀W₀ on r²SCAN": 0.26}}, "valence edge against a reference at the O atoms, in eV": {"mean": {"r²SCAN": -9.95, "TASK": -10.42, "HSE06": -10.82, "HISS": -11.83, "DD-PBE0": -11.7, "DD-RSH-CAM": -12.51}, "standard_deviation_over_cells": {"r²SCAN": 0.21, "TASK": 0.24, "HSE06": 0.22, "HISS": 0.23, "DD-PBE0": 0.23, "DD-RSH-CAM": 0.24}}, "conduction edge against a reference at the O atoms, in eV": {"mean": {"r²SCAN": -8.08, "TASK": -7.42, "HSE06": -7.72, "HISS": -7.78, "DD-PBE0": -7.26, "DD-RSH-CAM": -7.26}, "standard_deviation_over_cells": {"r²SCAN": 0.02, "TASK": 0.04, "HSE06": 0.02, "HISS": 0.02, "DD-PBE0": 0.03, "DD-RSH-CAM": 0.02}}, "electron's effective mass, in m₀": {"mean": {"r²SCAN": 0.282, "TASK": 0.337, "HSE06": 0.303}, "standard_deviation_over_cells": {"r²SCAN": 0.005, "TASK": 0.005, "HSE06": 0.005}}, "optical permittivity ε∞": {"mean": {"r²SCAN": 3.55, "DD-PBE0": 3.19}, "standard_deviation_over_cells": {"r²SCAN": 0.05, "DD-PBE0": 0.05}}, "ions' part of the static permittivity": {"median": {"r²SCAN": 7.2}, "standard_deviation_over_cells": {"r²SCAN": 0.7}}, "density, in g/cm³": {"mean": {"r²SCAN": 5.08}, "standard_deviation_over_cells": {"r²SCAN": 0.09}}, "mean Ga–O bond, in Å": {"mean": {"r²SCAN": 1.879}, "standard_deviation_over_cells": {"r²SCAN": 0.007}}, "mean Zn–O bond, in Å": {"mean": {"r²SCAN": 2.002}, "standard_deviation_over_cells": {"r²SCAN": 0.019}}, "mean number of bonds of Ga": {"mean": {"r²SCAN": 4.24}, "standard_deviation_over_cells": {"r²SCAN": 0.06}}, "mean number of bonds of Zn": {"mean": {"r²SCAN": 4.12}, "standard_deviation_over_cells": {"r²SCAN": 0.14}}, "mean number of bonds of O": {"mean": {"r²SCAN": 3.15}, "standard_deviation_over_cells": {"r²SCAN": 0.05}}}, "ageing_in_r²SCAN": {"trials": 3320, "of_which_lowered_the_cell": 12, "lower_forms_taken": 9, "each_cell's_fall_in_energy_eV": [0.54, 0.0, 0.82, 0.06, 0.0, 0.0, 0.0, 0.0], "like_trials_afterwards_at_random_sites": 192, "falls_of_over_0.04_eV_in_those": []}, "note_on_the_runs": "A run of the ageing, or of its test, holds dozens to hundreds of relaxations, of which only the longest gives the steps and atoms below. A figure in a warning there is one run's.", "run_times": ["anneals by molecular dynamics, and relaxations with a learned potential, and not DFT, 7 runs (168 atoms): 103 to 1,200 s each on one shared H100.", "r²SCAN relaxation of the atoms and the volume, in our DFT code, 8 runs (168 atoms): 30 to 58 s each on 16 vCPUs (AMD EPYC).", "r²SCAN relaxations that age the cell, in our DFT code, 11 runs (167 to 169 atoms): 232 to 1,215 s each on one H200.", "r²SCAN relaxation of the atoms and the volume, in our DFT code, 3 runs (168 atoms): 8 to 11 s each on one H200.", "permittivities by perturbation theory, in r²SCAN and then DD-PBE0, in our DFT code, 8 runs (168 atoms): 154 to 177 s each on one H200.", "single points in r²SCAN, TASK, HSE06, HISS, DD-PBE0, DD-RSH-CAM, with the search for lower states, in our DFT code, 8 runs (168 atoms): 168 to 236 s each on one H200.", "G₀W₀ on r²SCAN, in our DFT code, 8 runs (168 atoms): 32 to 44 s each on one H200.", "effective masses by perturbation theory, in r²SCAN, TASK and HSE06, in our DFT code, 8 runs (168 atoms): 20 to 25 s each on one H200.", "r²SCAN relaxations that test the cell's ageing, in our DFT code, 8 runs (167 atoms): 78 to 87 s each on one H200."]}